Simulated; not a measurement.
{"formula": "Ta2V3Co", "space_group": "R-3m", "property": "optical response and colour of a metal", "method": {"name": "r²SCAN", "program": "dft", "known_error": "In our tests on 21 metals, its reflectance near 633 nm missed the measured one by 4 percentage points in the median, but by 19 to 28 in copper, TiN and AuAl₂, and in an earlier test by 38 in VN."}, "notes": ["The spectrum is that of independent particles, without local fields or spin–orbit coupling. The free electrons' damping isn't calculated, but taken as 0.1 eV. The transitions between bands are smeared by 0.1 eV, and their lifetimes, which would smooth peaks and dips, are left out.", "A reflectance is a flat surface's at normal incidence, and the colour is that of its mirror reflection in daylight. They and ε are means over polarisations. The film is free-standing and has that mean ε, and the sunlight is AM1.5G. The sphere is far smaller than the wavelength, and a value for a range is a mean over photon energy.", "These are the figures of the magnetic order that is given, and can change much with that order. The plasma energy and colour can be far off if the moments are false.", "The lowest plasmon is taken as the first energy at which ε₁ rises through zero with an ε₂ under 2, or under 5 if that zero is sharp. The strongest peak of energy loss can lie far higher. Over 8 eV ε₁ often grazes zero, so the plasmon can be many eV wide, and another zero could have counted. Its energy hasn't been tested against measurement.", "The remaining notes are on the crystal's structure and ground state.", "r²SCAN puts the magnetic metals Cr, Fe and Co too low in energy beside many of their compounds, so one that has been made can seem unstable, most of all where that element is among its competing phases.", "r²SCAN can give a metal moments that are too large, or that the real one lacks, and can choose the wrong order."], "values": {"unscreened_plasma_energy_of_free_electrons_eV": 3.56, "polarisation_of_plasmon_and_onset": "none, as they are those of the mean ε", "lowest_plasmon_eV": 20.96, "interband_onset_eV": null, "reflectance_percent": {"450 nm": 59, "550 nm": 62, "633 nm": 63, "650 nm": 63}, "permittivity_at_633_nm": {"ε1": 0.58, "ε2": 38}, "interband_ε2": {"0.5 eV": 74, "0.75 eV": 48, "1 eV": 35, "1.25 eV": 36, "1.5 eV": 37, "2 eV": 37, "3 eV": 18, "5 eV": 13}, "colour_CIELAB": {"L*": 83, "a*": 0, "b*": 3, "C*": 3}, "sunlight_absorbed_by_an_opaque_piece_percent": 39, "daylight_through_a_10_nm_film_percent": 13, "width_of_hyperbolic_range_eV": 0.0, "absorption_of_a_small_sphere_in_water_um2_per_um3": {"400 to 700 nm": 10, "700 to 1350 nm": 3.3}, "mean_interband_ε2_from_800_to_2500_nm": 43}, "structure": {"cell": {"a": 4.956, "c": 12.165}, "sites": [["Ta", "6c", 0, 0, 0.3728], ["V", "9d", 0.5, 0, 0.5], ["Co", "3a", 0, 0, 0]], "relaxed_in": "r²SCAN", "starting_structure": "a calculated one from the Alexandria database"}, "ground_state": {"method": "r²SCAN", "program": "dft", "energy_above_hull_meV_per_atom": 20, "magnetic_order": "ferromagnetic"}, "notes_on_the_results": {"notes": ["The free electrons' plasma energy is 3.56 eV (3.5 across c and 3.7 along c). The mean ε₁ first rises through zero at 0.85 eV, but with an ε₂ of 43 that is too damped to count as a plasmon. The lowest zero that is sharp, or has little loss, is the plasmon at 20.96 eV.", "The mean ε₂ of the transitions between bands is already over 1 at 0.3 eV, the lowest energy that is looked at, so no onset is given. A clear window, in which it stays under 1 just above the plasmon, is looked for only where the plasmon lies under 5 eV.", "At 633 nm, by axis, ε is −0.62 + 37i across c and 3.0 + 40i along c.", "The absorption of a small sphere of it in water has no strong, clear peak between 0.5 and 5 eV, but rises to 42 μm² per μm³ by 5 eV. The sphere's plasmon needs ε₁ near −3.5 and a small ε₂.", "From 3.19 eV to 3.65 eV, ε₁ is negative for one polarisation and positive for another, and that is the widest of several such stretches. But to count as hyperbolic it has to be larger in size than ε₂ in both, and no such range is 0.05 eV wide. Within that stretch it comes nearest at 3.44 eV, where ε is 1.6 + 19i across c and −2.0 + 13i along c.", "The remaining notes are on the crystal's structure and ground state.", "Another structure of this formula, one from our own calculations in space group P6_3/mmc, lies 9 meV per atom below the crystal."]}, "run_times": {"this_property": ["r²SCAN single point with independent-particle optics (6 atoms, 1,024 k-points, 101 bands, k·p interpolation between the k-points, spin-polarised): 1.9 min on 4 vCPUs (AMD EPYC)."]}}